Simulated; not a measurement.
{"formula": "HfRuIr2", "space_group": "P4/mmm", "property": "relaxed structure and formation energy", "method": {"name": "r²SCAN", "program": "dft", "known_error": "On alloys and other crystals with few anions or none in our tests, it missed measured formation enthalpies by 0.05 eV per atom and volumes by 1.5% on average. Its competing phases and elements may have used any of our builds. Put on one zero, their energies agreed within 0.13 meV per atom in nine of ten, but about one magnetic run in fifty ended in another state."}, "notes": ["A learned potential took the relaxation's first steps, and DFT finished it. No distortion of lower symmetry was looked for, except any that an order of spins or orbitals brings, so the crystal may be unstable against one.", "The values with spin–orbit coupling rest on a further run, with no atom moved. All the others leave it out.", "The hull is built from a list of measured and predicted phases of these elements, in the same method. Most of those were relaxed by a learned potential and then loosely by DFT, which in a few left the potential's cell as it was.", "In our tests the cohesive energies of 22 transition metals missed by 0.4 eV per atom on average, and a compound carries its elements' errors in proportion.", "The states at the Fermi level are averaged over about 0.1 eV.", "The formation energy is relative to hcp Hf, hcp Ru and fcc Ir.", "Our list of phases has no other structure of this formula, so none was compared."], "structure": {"cell": {"a": 3.941, "c": 3.927}, "sites": [["Hf", "1a", 0, 0, 0], ["Ru", "1c", 0.5, 0.5, 0], ["Ir", "2e", 0, 0.5, 0.5]], "relaxed_in": "r²SCAN", "before_relaxation": {"source": "a calculated one from the Alexandria database", "space_group": "P4/mmm", "cell": {"a": 3.97, "c": 3.944}, "sites": [["Hf", "1a", 0, 0, 0], ["Ru", "1c", 0.5, 0.5, 0], ["Ir", "2e", 0, 0.5, 0.5]]}}, "values": {"formation_energy_eV_per_atom": -0.647, "energy_above_hull_meV_per_atom": 62, "cohesive_energy_eV_per_atom": 7.37, "band_gap_eV": 0.0, "states_at_fermi_level_per_eV_per_atom": 1.04, "unenhanced_sommerfeld_coefficient_mJ_per_K2_per_mol_of_atoms": 2.45, "density_g_per_cm3": 18.08, "volume_Å3_per_atom": 15.25, "magnetic_order": "none", "formation_energy_with_spin_orbit_eV_per_atom": -0.651, "band_gap_with_spin_orbit_eV": 0.0, "states_at_fermi_level_with_spin_orbit_per_eV_per_atom": 0.99, "dimensions_of_bonding": 3, "is_polar": false, "nearest_neighbours_Å": {"Hf–Ir": 2.78, "Ru–Ir": 2.78}, "neighbours": {"Hf": "8 Ir at 2.78 Å and 4 Ru at 2.79 Å [cuboctahedron]", "Ru": "8 Ir at 2.78 Å and 4 Hf at 2.79 Å [cuboctahedron]", "Ir": "4 Hf at 2.78 Å, 4 Ru at 2.78 Å and 4 Ir at 2.79 Å [cuboctahedron]"}, "shortest_distances_of_other_pairs_Å": {"Hf–Hf": 3.93, "Ru–Ru": 3.93}, "lowest_mixture_of_other_formulas": [{"formula": "HfIr3", "space_group": "Pm-3m", "share_of_atoms": 0.667, "formation_energy_eV_per_atom": -0.848, "structure_is_from": "the Materials Project"}, {"formula": "HfRu", "space_group": "Pm-3m", "share_of_atoms": 0.167, "formation_energy_eV_per_atom": -0.864, "structure_is_from": "the Materials Project"}, {"formula": "Ru", "share_of_atoms": 0.167}], "energy_above_that_mixture_meV_per_atom": 62}, "notes_on_the_results": {"notes": ["No lower state came from starting with parallel or opposed spins. The first, coarse run had moments, which died in the relaxation."]}, "run_times": {"relaxation_and_ground_state": ["The learned potential PET-MAD, first guess at the structure, which DFT may not use (4 atoms): 10 s on 4 vCPUs (AMD EPYC).", "r²SCAN single point, 18 runs: from 6 s (4 atoms, 500 k-points, light settings) to 22 s (8 atoms, 320 k-points, spin-polarised, light settings) on 4 vCPUs, summing to 3.3 min.", "r²SCAN relaxation, 2 runs (4 atoms, 588 k-points, spin-polarised, 5 steps): 19 to 23 s each on 4 vCPUs (AMD EPYC).", "r²SCAN relaxation (4 atoms, 3,528 k-points, 5 steps): 11 s on 16 vCPUs (AMD EPYC).", "r²SCAN single point with band energies (4 atoms, 686 k-points, bands at 307 k-points): 16 s on 4 vCPUs (Intel Xeon).", "r²SCAN single point with density of states (4 atoms, 2,304 k-points): 18 s on 4 vCPUs (Intel Xeon).", "r²SCAN+SOC single point with density of states (4 atoms, 2,304 k-points): 17 s on 16 vCPUs (AMD EPYC).", "Together these used 26 vCPU-minutes."]}}